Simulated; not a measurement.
{"step": "Hf(NH2)I3* → Hf(NH2)I2* + I*", "face": "HfN(100)", "about": "Part of a network of reactions for the thermal atomic layer deposition of HfN on itself. The slab was cut from the crystal at rev-vdW-DF2's lattice (a = 4.529 Å), and is 6.9 Å thick, with its lowest 50% of atoms held and Hf and N outermost. In rev-vdW-DF2 it had the lowest surface energy of 6 endings with the film's own formula, of 6 low-index faces that aren't polar, each in its smallest cell. In rev-vdW-DF2's tests of this slab with Cl, CO and an adatom, a finer k-mesh than the energies' moved an energy of adsorption by up to 0.02 eV (1.1%), a wider cell (where the site was the same) by 0.01 eV (0.6%), and more held layers by 0.07 eV (3.0%), where the percentages are of those energies' mean size. Its low work function can bring the program's warning of density in the vacuum, but 7.5 Å more vacuum moved the energies of NH₃, NH₂ and Br by at most 0.001 eV (0.1% of their binding). Vibrations are taken on a rigid slab, so by the reduced mass the stretch of a bond to one of its N, other than H's, can be a quarter or more too low.", "method": "Plane-wave PAW DFT in our DFT code. rev-vdW-DF2 made the structures and vibrations, from starts that learned potentials proposed, and r²SCAN+rVV10, optB88-vdW and RPBE are single points on those structures. optB88-vdW is close kin to rev-vdW-DF2, so their agreement shows little, and RPBE has no dispersion, so it binds large fragments too weakly. A star marks what is adsorbed. Each fragment is alone in its cell on a clean face, where a film that grows is crowded and rough. Energies are electronic, with no zero-point energy unless they say so. The slab is Hf40N40, with its lowest 40 atoms held, in a cell of 1.03 nm² by 22.5 Å, with a dipole correction. Its k-mesh is 2×2 shifted for structures and 3×3 for energies, which are extrapolated from a Gaussian smearing of 0.2 eV. Each energy had a search for lower electronic states. rev-vdW-DF2's also tested for a magnet, and the other methods have spin only where it found one. Wavenumbers are with the slab held still, so by the reduced mass the stretch of a bond to one of its atoms is too low, by up to about half where that atom is much the lighter. Reactants and products are each at their lowest found, and apart, from runs that aren't among those timed here. Atoms count as bonded within 1.22 times the sum of their covalent radii plus 0.1 Å, and hollows of different stacking aren't told apart.", "search": "The learned potential PET-MAD began 18 scans and 40 guesses with the bonds half made, and refined the lowest, which it also tried at 24 other places. Another learned potential climbed from 32 copies of the lowest tops. DFT tried 2 of the lowest paths, and a lower one may exist. Moves between sites and conformers are taken to be faster than the step. One calculator jumped between all these structures, which is the likely cause of any warning on its trajectory's energy.", "known_errors": ["Against 15 barriers of small molecules on Ru, Rh, Ir and NiAl, derived from measurements (three are those of functionals that match molecular beams, one of them RPBE), the mean absolute error was 0.41 eV (46% of the mean size) in rev-vdW-DF2, 0.50 (55%) in r²SCAN+rVV10, 0.35 (39%) in optB88-vdW and 0.16 (18%) in RPBE. On average rev-vdW-DF2 put the 7 from the gas 0.56 eV (77%) too low, the 5 splittings on the surface 0.29 eV (31%) too low and the 3 recombinations 0.28 eV (22%) too high. In rev-vdW-DF2, 29 differences between them of over 0.2 eV (0.87 on average) were 58% off, and 86% had the right sign. So rev-vdW-DF2 missed our pass mark (0.2 eV and 25%, with differences under 50% off and 85% right in sign). RPBE met it. Trends between faces are barely tested. No measured case had a halogen, a precursor or a large ligand, or was on Mo or a silicide.", "In all 26 whole reactions that were checked against tabulated enthalpies (of metal halides, carbonyls and RuO₄), all four methods put the way from the gaseous precursor to the film too far uphill, by a mean 1.6 to 1.9 eV a molecule (47% to 57% of the mean size). Their spread doesn't show this error, and how it's shared among the steps is unknown.", "A random 162 steps were searched again on PET-MAD alone, about three times as hard and from another seed. In rev-vdW-DF2 its top was over 0.1 eV lower (about 14% of a typical barrier) in 24, and that much higher in 11. Only 10 of the lower ones were converged saddles that lead to the products, and those were at most 0.5 eV lower.", "As a test of the program alone, VASP made r²SCAN+rVV10 single points on the same structures for 1099 steps of smaller fragments without spin. Its barriers differed from our DFT code's by a mean 0.004 eV (0.6% of their mean size), and by at most 0.03."], "outcome": "The top is a saddle that was converged on DFT's forces, with a negative curvature along its mode. DFT relaxations from its two sides gave the structures before and after it. Those could stop at 0.05 eV/Å, so either may be a shelf and no true minimum.", "top_above_the_reactants_eV": {"rev-vdW-DF2": 0.67, "r²SCAN+rVV10": 0.54, "optB88-vdW": 0.62, "RPBE": 0.56, "range": "0.13 eV, 22% of their mean size (0.13 eV without RPBE)"}, "reaction_energy_eV": {"rev-vdW-DF2": 0.6, "r²SCAN+rVV10": 0.44, "optB88-vdW": 0.53, "RPBE": 0.3, "range": "0.30 eV, 64% of their mean size (0.16 eV without RPBE)", "signs": "agree"}, "rates": {"about": "By transition-state theory, at kT/h over the highest in free energy of the top and the two sides, with no tunnelling, diffusion or count of equivalent paths. Where two fragments meet, a constant is per site, and is to be multiplied by both coverages. The adsorbate's atoms vibrate harmonically on a rigid slab, with imaginary modes and those under 50 cm⁻¹ raised to that, which understates the entropy of what is loosely bound.", "°C": [200, 300, 400], "forward": {"rev-vdW-DF2_zero_point_change_to_the_top_eV": -0.01, "rev-vdW-DF2_prefactor_over_the_top_at_300_°C_per_s": "5.1e+12", "log10_rate_constant_per_s": {"rev-vdW-DF2": [5.7, 6.9, 7.8], "r²SCAN+rVV10": [7.1, 8.1, 8.8], "optB88-vdW": [6.3, 7.4, 8.2], "RPBE": [6.9, 7.9, 8.6], "range": [1.4, 1.2, 1.0], "range_without_RPBE": [1.4, 1.2, 1.0]}}, "backward": {"rev-vdW-DF2_zero_point_change_to_the_top_eV": 0.0, "rev-vdW-DF2_prefactor_over_the_top_at_300_°C_per_s": "1.1e+12", "log10_rate_constant_per_s": {"rev-vdW-DF2": [11.3, 11.4, 11.5], "r²SCAN+rVV10": [11.0, 11.2, 11.3], "optB88-vdW": [11.1, 11.3, 11.4], "RPBE": [9.2, 9.7, 10.1], "range": [2.1, 1.7, 1.4], "range_without_RPBE": [0.3, 0.2, 0.2]}}}, "in_rev-vdW-DF2": {"apart": {"Hf(NH2)I3*": "Hf to 4 Hf and 1 N; I to 1 Hf (×3); N to 1 Hf", "Hf(NH2)I2*": "Hf to 4 Hf and 1 N; I to 1 Hf (×2); N to 1 Hf", "I*": "I to 1 Hf"}, "along_the_path": {"before": {"eV_against_the_top_on_the_structures_mesh": -0.64, "parting_Hf1–I2_Å": 2.87, "bonded": "Hf to 4 Hf and 1 N; I to 1 Hf (×3); N to 1 Hf"}, "top": {"eV_against_the_top_on_the_structures_mesh": 0.0, "parting_Hf1–I2_Å": 4.14, "bonded": "Hf to 4 Hf and 1 N; I to 2 Hf; I to 1 Hf (×2); N to 1 Hf"}, "after": {"eV_against_the_top_on_the_structures_mesh": -0.05, "parting_Hf1–I2_Å": 4.85, "bonded": "Hf to 4 Hf and 1 N; I to 1 Hf (×3); N to 1 Hf"}}, "at_the_top": {"bonds_to_the_slab_Å": {"Hf1–N(s)": [2.09], "Hf1–Hf(s)": [3.1, 3.13, 3.15, 3.15], "I2–Hf(s)": [2.99, 3.48], "I3–Hf(s)": [2.99], "I4–Hf(s)": [3.03], "N5–Hf(s)": [2.28]}, "own_bonds_Å": {"Hf1–I3": 2.92, "Hf1–I4": 2.85, "Hf1–N5": 2.17, "N5–H6": 1.03, "N5–H7": 1.03}, "bader_charge_e": -0.98, "bader_charges_e": {"Hf1": 1.51, "I2": -0.64, "I3": -0.61, "I4": -0.61, "N5": -1.35, "H6": 0.35, "H7": 0.36}, "work_function_eV": {"clean": 2.87, "with_it": 3.79}, "d_band_centre_of_the_bonded_atoms_when_clean_eV": 1.44, "moment_of_the_cell_μB": 0.65, "largest_move_of_a_slab_atom_Å": 0.16, "wavenumbers_cm-1": "24i 30 39 45 51 63 80 82 98 121 139 168 172 338 478 529 657 686 1469 3303 3396", "structure_Å": "Hf1 0.00 0.00 2.09; I2 -3.04 -2.72 2.77; I3 1.17 2.53 2.94; I4 2.28 -1.48 2.96; N5 -1.97 0.88 2.28; H6 -2.05 1.76 2.80; H7 -2.69 0.23 2.63; Hf(s) -1.04 -2.08 0.00; Hf(s) 1.07 2.08 -0.01; Hf(s) -2.04 1.04 0.00; Hf(s) 2.09 -1.03 -0.03; N(s) 0.02 0.01 0.00; Hf(s) -4.03 -3.03 -0.04"}}, "run_times": ["a search for a fragment's poses with the learned potential PET-MAD (87 atoms): 671 s on 16 vCPUs (Intel Xeon).", "a search for a step's saddles with the learned potential PET-MAD (87 atoms): 434 s on 16 vCPUs (AMD EPYC).", "rev-vdW-DF2 search for a saddle and its ends in our DFT code, with the learned potential PET-MAD choosing the steps (87 atoms): 1,521 s on 16 vCPUs (AMD EPYC).", "rev-vdW-DF2 relaxation of a slab in our DFT code (80 atoms): 41 s on 16 vCPUs (AMD EPYC).", "rev-vdW-DF2 single point on a slab in our DFT code, with a search for lower electronic states, 3 runs (80 to 87 atoms): 29 to 1,353 s each on 16 vCPUs (AMD EPYC, Intel Xeon).", "r²SCAN+rVV10 single point on a slab in our DFT code, with a search for lower electronic states, 2 runs (80 to 87 atoms): 399 to 1,656 s each on 16 vCPUs (Intel Xeon).", "optB88-vdW single point on a slab in our DFT code, with a search for lower electronic states, 2 runs (80 to 87 atoms): 164 to 433 s each on 16 vCPUs (AMD EPYC, Intel Xeon).", "RPBE single point on a slab in our DFT code, with a search for lower electronic states, 2 runs (80 to 87 atoms): 51 to 749 s each on 16 vCPUs (AMD EPYC, Intel Xeon).", "searches for saddles and their ends with a learned potential, and not DFT (87 atoms): 26 s on one shared H100.", "rev-vdW-DF2 force constants of an adsorbate by finite differences in our DFT code, 2 runs (87 atoms): 1,116 to 1,352 s each on 16 vCPUs (Intel Xeon)."]}